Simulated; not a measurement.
{"formula": "CuPdS6", "space_group": "P-1", "property": "plasma frequency and Fermi velocity", "method": {"name": "r²SCAN+rVV10", "program": "The DFT code and BoltzTraP2 26.3.1", "known_error": "In our tests on 28 metals, its plasma frequencies missed the measured ones by 13% in the median and were mostly too high, most of all in the magnets Fe and FeSn, at 1.7 and 2.6 times the measured."}, "notes": ["BoltzTraP2 interpolated the bands from 7142 irreducible k-points. The sums over the Fermi surface are at 300 K, without spin–orbit coupling. The plasma frequency is Drude's, unscreened. All electrons are taken to have one mean free path λ, which isn't calculated. Correlations that make electrons heavier are left out.", "These are the figures of the magnetic order that is given, and can change much with that order."], "caution": "Some of these results are doubtful; see the notes after them.", "structure": {"cell": {"a": 5.402, "b": 5.404, "c": 6.103, "alpha": 108.88, "beta": 108.96, "gamma": 94.55}, "sites": [["Cu", "1a", 0, 0, 0], ["Pd", "1e", 0.5, 0.5, 0], ["S", "2i", 0.0602, 0.5622, 0.8799], ["S", "2i", 0.3235, 0.0669, 0.6952], ["S", "2i", 0.4244, 0.1771, 0.3001]], "relaxed_in": "r²SCAN+rVV10", "starting_structure": "a calculated one from the Alexandria database"}, "values": {"plasma_frequency_eV": 1.48, "rms_fermi_velocity_1e5_m_per_s": 2.62, "resistivity_times_mean_free_path_1e-16_ohm_m2": 73.2, "lowest_plasma_frequency_eV": 0.84, "highest_plasma_frequency_eV": 1.88, "resistivity_times_mean_free_path_along_best_axis_1e-16_ohm_m2": 50.5, "resistivity_times_mean_free_path_along_worst_axis_1e-16_ohm_m2": 150}, "ground_state": {"method": "r²SCAN+rVV10", "program": "dft", "energy_above_hull_meV_per_atom": 83, "magnetic_order": "antiferromagnetic", "kind_of_order_is_decided_in_this_method": false}, "notes_on_the_results": {"notes": ["The plasma frequency is 1.88 eV at 8° from [01−1], 1.53 at 21° from [1−1−1] and 0.84 at 18° from the normal to the bc plane, with a root mean square of 1.48. On their own k-mesh, these sums have 0.24 states per eV and atom at the Fermi level.", "The resistivity times λ is 50.5 × 10⁻¹⁶ Ω m² at 12° from b, 68.9 at 24° from [011] and 150 at 12° from the normal to the bc plane, with a harmonic mean of 73.2.", "In this method it has few carriers, whose number rests on a slight overlap of the bands, so these figures are only rough.", "The remaining notes are on the crystal's structure and ground state.", "The magnetic order is undecided, since the lowest states are too close to rank with confidence. Only some starts reach its moments, and DFT often gives such a metal moments that the real one lacks, so this one's may not be real."]}, "run_times": {"this_property": ["r²SCAN+rVV10 single point with band energies, 26 runs (16 atoms, 320 k-points, spin-polarised): from 44 s (bands at 477 k-points) to 4.6 min (bands at 320 k-points) on 16 vCPUs, summing to 55 min.", "BoltzTraP2, band interpolation and Boltzmann transport, 4 runs (16 atoms, 10 bands): from 3 s (132 irreducible k-points) to 33 s (2,642 irreducible k-points) on 4 vCPUs (AMD EPYC), summing to 45 s.", "BoltzTraP2, band interpolation and Boltzmann transport (16 atoms, 10 bands, 7,142 irreducible k-points): 1.9 min on 32 vCPUs (Intel Xeon).", "Together these used 16 vCPU-hours."]}}